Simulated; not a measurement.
{"formula": "Ca3La3Au4", "space_group": "Amm2", "property": "Mössbauer parameters", "of": {"nucleus": "197Au"}, "method": {"name": "r²SCAN", "program": "dft", "known_error": "Those of linear gold(I) were 11 to 38% too small, and those of square-planar gold(III) up to 1.9 mm/s off, most of all where the measured one is near zero."}, "notes": ["Spin–orbit coupling is left out, which can move the gradients at and beside Au. In our tests it moved some heavy elements' by next to nothing, and Bi's in Bi₂Se₃ by over half.", "Where the asymmetry is near 1, the signs and Vzz's axis say little.", "The line was fitted to shifts from −1.47 to +2.45 mm/s, so one outside that range may be further off."], "values": {"sites": {"Au1": {"isomer_shift_mm_per_s": null, "quadrupole_splitting_mm_per_s": 1.01, "Vzz_1e21_V_per_m2": 8.58, "asymmetry": 0.82, "Vzz_axis": "along a"}, "Au2": {"isomer_shift_mm_per_s": null, "quadrupole_splitting_mm_per_s": 1.15, "Vzz_1e21_V_per_m2": 10.7, "asymmetry": 0.28, "Vzz_axis": "along a"}, "Au3": {"isomer_shift_mm_per_s": null, "quadrupole_splitting_mm_per_s": -1.49, "Vzz_1e21_V_per_m2": -13.1, "asymmetry": 0.68, "Vzz_axis": "at 53° to its shortest bond (to La)"}}}, "structure": {"cell": {"a": 4.092, "b": 11.815, "c": 11.84}, "sites": [["Ca", "2a", 0, 0, 0], ["Ca", "4e", 0.5, 0.2456, 0.0862], ["La", "2a", 0, 0, 0.6866], ["La", "4d", 0, 0.1572, 0.3378], ["Au", "2b", 0.5, 0, 0.2027], ["Au", "2b", 0.5, 0, 0.48], ["Au", "4e", 0.5, 0.1387, 0.8383]], "relaxed_in": "r²SCAN", "starting_structure": "a calculated one from the Alexandria database"}, "ground_state": {"method": "r²SCAN", "program": "dft", "energy_above_hull_meV_per_atom": 12, "magnetic_order": "none"}, "notes_on_the_results": {"notes": ["The parameters are for atoms at rest. Velocities are for the γ ray of 77.3 keV. The splitting has the sign of eQVzz, for the ground level's tabulated quadrupole moment Q of +547 mb (Stone, IAEA, INDC(NDS)-0833, 2021). A site's number counts its element's sites in the structure's order.", "At Au1 the isomer shift comes out as +7.20 mm/s.", "At Au2 the isomer shift comes out as +7.13 mm/s.", "At Au3 the isomer shift comes out as +7.18 mm/s.", "By Löwdin's projections in the DFT code, Au1's d orbitals hold 9.62 electrons, and dxy + dx²−y² − (dxz + dyz)/2 − dz² is 0.00, with z along the axis of Vzz; Au2's d orbitals hold 9.59 electrons, and dxy + dx²−y² − (dxz + dyz)/2 − dz² is 0.00, with z along the axis of Vzz; Au3's d orbitals hold 9.62 electrons, and dxy + dx²−y² − (dxz + dyz)/2 − dz² is −0.02, with z along the axis of Vzz. These counts move charge from anions to cations, so they compare only between sites with like neighbours, and to about 0.03 electron. A positive imbalance makes Vzz more positive, but uneven p orbitals, which aren't counted, often outweigh it.", "The isomer shift is against a source in Pt, from the density at the nucleus by a straight line that is fitted to the measured shifts of 12 sites. It misses those by nearly a fifth of their range, so the shift isn't given as a value."]}, "run_times": {"this_property": ["r²SCAN single point with electric field gradients (10 atoms, 1,400 k-points): 2.0 min on 16 vCPUs (Intel Xeon).", "r²SCAN single point with electric field gradients on a coarser k-mesh as a check (10 atoms, 640 k-points): 3.7 min on 4 vCPUs (Intel Xeon).", "r²SCAN single point (10 atoms, 288 k-points): 80 s on 4 vCPUs (AMD EPYC).", "Together these used 53 vCPU-minutes."]}}